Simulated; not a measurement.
{"formula": "Nb3Te2", "space_group": "P2_1/m", "property": "orbital make-up of the electronic states", "method": {"name": "r²SCAN, with Löwdin's projections of the states", "program": "our DFT code", "known_error": "In our tests on 61 crystals, our DFT code and VASP agreed within 0.05 eV on a centre and 1 point on a share nine times in ten, but another choice of orbitals often changes a share by 10 to 60% of itself, and typically moves a centre by 0.1 eV, or by 0.3 for an early metal's d and 0.7 for a metal's p."}, "notes": ["Our DFT code projects the states on free atoms' orbitals, made orthogonal by Löwdin's method, and our own script averages over energy, so counts and shares are approximate.", "A shell's centre is the mean energy of the middle 80% of its filled states, over all its element's atoms, and its marks are the means around their 10% and 90% points. Its count includes its share of the bonds, so a formally empty shell has one too.", "Energies are from the Fermi level, and states are counted down to −17 eV. A shell may have gaps between its marks, so its centre is a mean and needn't be a level. Weight in a distant band can pull a mark far out, and the centre too.", "Densities of states are of both spins, and are converged to about 5%, except beside narrow peaks and in dips. Those at the Fermi level are averaged over about 0.1 eV, so beside a steep edge they take in its tail.", "The rest of the states lies in shells that aren't named, such as most elements' outer s, or in no orbital, as between the atoms. Most metals' empty p shells aren't projected on, so their neighbours' counts and shares take in part of that weight.", "These states are calculated without spin–orbit coupling, which would split Te 5p."], "caution": "The crystal's structure or ground state is in some doubt; see the notes after the results.", "values": {"filled_shells": {"Nb 4d": {"electrons_per_atom": 4.4, "centre_eV": -2.41, "lower_mark_eV": -5.7, "upper_mark_eV": -0.6}, "Te 5s": {"electrons_per_atom": 1.7, "centre_eV": -12.66, "lower_mark_eV": -13.3, "upper_mark_eV": -8.8}, "Te 5p": {"electrons_per_atom": 4.1, "centre_eV": -4.49, "lower_mark_eV": -6.1, "upper_mark_eV": -2.0}}, "states_at_the_fermi_level_per_eV_per_atom": 0.54, "mean_states_per_eV_per_atom_in_ranges_from_the_fermi_level": {"−1.5 to 0 eV": 0.64, "−0.3 to 0 eV": 0.54, "0 to 0.3 eV": 0.54, "0 to 1.5 eV": 0.69}, "shares_at_the_fermi_level_percent": {"Nb 4d": 83, "Te 5p": 10, "Te 5s": 1, "the rest": 6}, "states_at_the_fermi_level_per_eV_per_atom_of_its_element": {"Nb 4d": 0.75, "Te 5s": 0.008, "Te 5p": 0.14}}, "structure": {"cell": {"a": 7.178, "b": 3.621, "c": 8.726, "beta": 95.02}, "sites": [["Nb", "2e", 0.0149, 0.25, 0.3756], ["Nb", "2e", 0.0194, 0.25, 0.8761], ["Nb", "2e", 0.6742, 0.25, 0.0997], ["Te", "2e", 0.293, 0.25, 0.6328], ["Te", "2e", 0.2945, 0.25, 0.1565]], "relaxed_in": "r²SCAN", "starting_structure": "a calculated one from the Open Quantum Materials Database"}, "ground_state": {"method": "r²SCAN", "program": "our DFT code", "energy_above_hull_meV_per_atom": 80, "magnetic_order": "none"}, "notes_on_the_results": {"notes": ["Within 1.5 eV of the Fermi level the density of states, per eV and atom and averaged over about 0.1 eV, is highest (1.09) at the upper end of that range. Within 1.5 eV of the Fermi level it is lowest (0.39) at −0.55 eV.", "The remaining notes are on the crystal's structure and ground state.", "Another structure of this formula, one from OQMD in space group I4/mmm, lies 77 meV per atom below the crystal."]}, "run_times": {"this_property": ["Our DFT code, r²SCAN single point with density of states (10 atoms, 200 k-points, 1,296-point k-mesh for the density of states): 36 s on 16 vCPUs (AMD EPYC)."]}}